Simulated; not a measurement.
{"formula": "HfIr3", "space_group": "Pm-3m", "property": "shifts of the vibrations at Γ with pressure", "method": {"name": "harmonic modes at Γ, from force constants by perturbation theory in r²SCAN, in cells with 2% less and more volume, with the shape and atoms relaxed", "program": "The DFT code, with our own scripts for the modes and their slopes", "known_error": "In our only test on a metal, Sb, the slope was nearly twice the measured one, while in 14 insulators without moments, half of 62 measured slopes, all under 10 cm⁻¹ per GPa, were met within 0.4."}, "notes": ["A Grüneisen parameter is −d ln ν/d ln V, and a slope is that times the frequency over the bulk modulus, both at zero pressure and 0 K.", "In our tests, two codes' Grüneisen parameters differed by up to 0.15 for lines above 170 cm⁻¹, and mostly by up to 0.4 for those from 90 to 150, and none under 90 was compared. For a line near 90 cm⁻¹ that pressure softens fast, they were −5.9 and −4.4.", "In our tests on 20 non-magnetic metals in r²SCAN, 1.5 times the k-points along each axis changed the highest line's Grüneisen parameter by 3% or less in 18, and by 10 and 14% in the other two.", "The k-points can move a metal's low modes far: in our tests a denser mesh raised one by half in one metal, and made a large imaginary one real in another.", "The values leave out spin–orbit coupling."], "caution": "Some of these results are doubtful; see the notes after them.", "values": {"highest_mode_slope_cm-1_per_GPa": 1.6, "highest_mode_gruneisen_parameter": 2.78, "least_gruneisen_parameter_of_modes_from_50_cm-1": 2.4, "modes": [{"frequency_cm-1": 131, "symmetry": "T1u", "allowed_in": "infrared", "gruneisen_parameter": 2.6, "slope_cm-1_per_GPa": 1.1, "kinetic_energy_and_motion": "Ir 60%, Hf 40%"}, {"frequency_cm-1": 138, "symmetry": "T2u", "allowed_in": "neither Raman nor infrared", "gruneisen_parameter": 2.4, "slope_cm-1_per_GPa": 1.1, "kinetic_energy_and_motion": "Ir 100%"}, {"frequency_cm-1": 175, "symmetry": "T1u", "allowed_in": "infrared", "gruneisen_parameter": 2.78, "slope_cm-1_per_GPa": 1.6, "kinetic_energy_and_motion": "Ir 64%, Hf 36%"}], "bulk_modulus_GPa": 300}, "measured": ["Measured: bulk modulus 297.9 GPa (sound velocity)."], "structure": {"cell": {"a": 3.942}, "sites": [["Hf", "1a", 0, 0, 0], ["Ir", "3c", 0, 0.5, 0.5]], "relaxed_in": "r²SCAN", "starting_structure": "a measured one from the Crystallography Open Database"}, "ground_state": {"method": "r²SCAN", "program": "dft", "energy_above_hull_meV_per_atom": 0, "magnetic_order": "none"}, "notes_on_the_results": {"notes": ["If it's really a metal, free electrons largely hide the infrared lines.", "A separate calculation of its harmonic spectrum, by frozen waves, found no imaginary mode at its own wavevectors."]}, "run_times": {"this_property": ["r²SCAN relaxation in a fixed cell, 3 runs (4 atoms, 3,456 k-points, 1 step): 10 to 11 s each on 4 vCPUs (AMD EPYC), summing to 32 s.", "r²SCAN DFPT Γ-point phonons with their ground state, 3 runs (4 atoms, 3,456 k-points): 2.9 to 3.4 min each on 16 vCPUs (AMD EPYC), summing to 9.3 min.", "Together these used 2.5 vCPU-hours."]}}